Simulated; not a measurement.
{"what": "The least recoil energy that knocks Br off a surface, as in sputtering and in the ion step of plasma atomic layer etching", "surface": "bare Cu(110), then modified (added Br: 6 in the cell, or 8.4 per nm²)", "kick": "It's given to the Br atom, along the outward normal.", "series": "Other records change the material, its ending, the modifier, its coverage, the kicked atoms or the angle.", "method": "Born–Oppenheimer molecular dynamics in plane-wave PAW DFT, with r²SCAN in VASP, a cutoff of 400 eV and no dipole correction. It has a shifted 2×2 mesh, Gaussian smearing of 0.2 eV, whose free energy it follows, and the PAW files Br and Cu.", "search": "The kicked atoms are given one common velocity, and the rest start still, at 0 K. Velocity Verlet moves them on VASP's forces, with no thermostat and a time step that keeps each move under about 0.1 Å. As bonds stretch, the electrons are solved again from spin-polarised starts, and a lower state is taken. A trial near the threshold then goes back to about where that state became the lower. The energy that it still gains is added to the outward motion of the kicked atoms and their ligands. A trial ends once the leading atom has turned back, or has come clear, with whatever it carries, by 2.5 Å more than the covalent radii's sum and at least 4 Å, or by 0.8 Å less once it's over the whole slab and pulled by under 0.2 eV/Å. One that does neither in 1.6 ps or 700 steps, or that nears the slab's next image, counts as not leaving. One that is clear counts as leaving if it has energy to spare. That is its kinetic energy along the normal, less the binding that remains and the numerical drift of the total energy, of which a hot molecule, or one with atoms that weren't kicked, is charged only its rise's share. The binding comes from the slab and the fragment calculated apart, each neutral and as it stands. Kicks are tried until one that takes it off and one that doesn't lie within 6%. That assumes that a stronger kick never does less, which can fail where the atom runs into others or can take them with it. Where that seemed likely, a weaker kick was tried too.", "limits": "This is one site and one direction, and counts only the first flight. What leaves is taken to be neutral, and the electrons stay in their lowest state that was found. Their total spin is free to change, which a real flight may be too quick for, and would then cost more. There are no vibrations, which would spread the threshold, and no spin–orbit coupling, which would lower it for a heavy open-shell atom. It isn't the ion energy at which sputtering begins, since an ion passes on only part of its energy, and that has to be turned outwards.", "check_against_measurements": "Three thresholds in r²SCAN were checked against electron-beam damage. A threshold's largest part is the energy to free an atom, which was checked by 24 elements' cohesive energies, without zero-point or spin–orbit terms. In r²SCAN those are a mean of 0.36 eV (6%) off, and the differences between elements 0.51 eV (25%), of which 94% have the right sign. The three thresholds meet the marks that were set beforehand, but those differences miss theirs, of 20%, so a comparison between elemental solids is rough. Its bonds to other elements weren't checked.", "slab": "Cu₆₄Br₆, over 72 Å². The slab was cut from the bulk crystal, with 8 atomic layers. The lowest 3 are held at the bulk's places. The modified layer is the lowest, in r²SCAN+rVV10 in our DFT code, of those that learned potentials proposed after 7,754 trial structures. A plasma leaves a layer that is less ordered, and often thicker. Its lattice is r²SCAN+rVV10's, from our DFT code. Its free atoms were relaxed in r²SCAN in VASP, to a largest force of 0.02 eV/Å.", "threshold_in_r²SCAN": {"eV": 3.28, "between_eV": [3.245, 3.423], "found": "where the spare energy vanishes, by interpolation", "the_Br_leaves_just_above_it_as": "Br", "ratio_to_the_frozen_removal_energy": 1.11}, "doubts": ["Some of these results are doubtful; see the notes after them."], "the_kicked_atoms": {"about": "In r²SCAN, before the kick. Bonds are judged by distance, up to 1.25 times the covalent radii's sum, but none is counted between a compound's cations, and only one for an H on a non-metal. Bader's charges scatter by about 0.1 e between like atoms.", "kicked_mass_Da": 79.9, "depth_of_the_Br_under_the_highest_atom_Å": 0.0, "bonds_to_the_rest_Å": {"Br–Cu": [2.43, 2.43]}, "Bader_charges_e": {"the_kicked_Br": -0.44, "mean_of_the_atoms_that_hold_it": {"Cu": 0.25}}}, "frozen_removal_energy": {"about": "The energy to take the kicked atoms far away with every atom frozen, theirs and the slab's, as single points on the r²SCAN structure. The slab and the free atoms are each neutral, and each the lowest that a few starting spins led to. The other methods start from r²SCAN's electronic states, and only rVV10 has long-range dispersion. Nothing relaxes, so it's more than a desorption energy.", "eV": {"r²SCAN": 2.96, "r²SCAN+rVV10": 3.22, "PBEsol": 3.18, "RPBE": 2.17}, "the_methods": "agree that it costs energy", "spread_eV": 1.05, "spread_%_of_r²SCAN's": 35.5, "moments_in_r²SCAN_μB": {"free Br": 1, "the slab that is left": 0.0}}, "trials_in_r²SCAN": [{"kick_eV": 3.245, "outcome": "Br comes clear, but would fall back", "after_fs": 192, "steps_calculated": 41, "highest_rise_Å": 3.22, "binding_that_remains_eV": 0.53, "spare_eV": -0.04, "gained_by_changes_of_spin_state_eV": 0.02, "drift_of_the_total_energy_%_of_the_kick": -3.6}, {"kick_eV": 3.423, "outcome": "Br leaves", "after_fs": 192, "steps_calculated": 42, "highest_rise_Å": 3.44, "binding_that_remains_eV": 0.47, "spare_eV": 0.18, "gained_by_changes_of_spin_state_eV": 0.02, "drift_of_the_total_energy_%_of_the_kick": -3.2}, {"kick_eV": 4.441, "outcome": "Br leaves", "after_fs": 140, "steps_calculated": 40, "highest_rise_Å": 3.48, "kinetic_energy_along_the_normal_eV": 1.63, "binding_that_remains_eV": 0.48, "spare_eV": 1.25, "gained_by_changes_of_spin_state_eV": 0.01, "drift_of_the_total_energy_%_of_the_kick": -2.4}], "the_slowest_flight_that_left": {"about": "In r²SCAN, after the kick of 3.423 eV. The rise, the kinetic energy and the pull are along the normal, for the centre of mass of the kicked atoms with any ligands that hung on them, less any that have broken away. Their moment is that within the PAW spheres, which hold only part of it.", "columns": ["fs", "rise_Å", "kinetic_energy_eV", "the_cell's_potential_energy_eV", "pull_back_eV_per_Å", "moment_μB"], "rows": [[21.04, 0.59, 2.92, 0.47, 1.32, 0.0], [38.76, 1.03, 2.32, 0.99, 1.29, 0.0], [63.13, 1.56, 1.68, 1.55, 1.1, 0.0], [86.88, 2.01, 1.24, 1.98, 0.87, 0.0], [120.6, 2.54, 0.84, 2.38, 0.64, 0.0], [156.47, 3.01, 0.64, 2.59, 0.3, 0.32]], "hardest_pull_eV_per_Å": 1.39, "at_a_rise_of_Å": 0.77, "as_Br_comes_clear": {"angle_from_the_normal_deg": 0, "kinetic_energy_of_its_sideways_motion_eV": 0.0, "kinetic_energy_of_the_slab_eV": 0.18, "largest_move_of_an_atom_of_the_slab_Å": 0.32}}, "least_energy_of_a_particle_that_could_give_the_kick": {"about": "By the kinematics of one elastic head-on collision, from the r²SCAN threshold. They hold only for one direct hit from behind the atom, as by an electron that has crossed a thin foil, and aren't thresholds for a plasma's ions.", "an_ion_eV": {"He": 18.0, "Ne": 5.09, "Ar": 3.69, "Kr": 3.28, "Xe": 3.48}, "an_electron_keV": 108.0}, "tests_of_the_method": {"The frozen removal energy in r²SCAN on a Γ-centred 3×5 mesh": {"eV": 2.95, "difference_eV": -0.01, "difference_%": -0.4}, "The frozen removal energy in r²SCAN with harder or semicore PAW files at 600 eV": {"eV": 2.98, "difference_eV": 0.02, "difference_%": 0.8}}, "structure": {"about": "In Å, with atoms counted from 0.", "cell": [[10.07, 0.0, 0.0], [0.0, 7.121, 0.0], [0.0, 0.0, 24.5]], "symbols": ["Cu", "Cu", "Cu", "Cu", "Cu", "Cu", "Cu", "Cu", "Cu", "Cu", "Cu", "Cu", "Cu", "Cu", "Cu", "Cu", "Cu", "Cu", "Cu", "Cu", "Cu", "Cu", "Cu", "Cu", "Cu", "Cu", "Cu", "Cu", "Cu", "Cu", "Cu", "Cu", "Cu", "Cu", "Cu", "Cu", "Cu", "Cu", "Cu", "Cu", "Cu", "Cu", "Cu", "Cu", "Cu", "Cu", "Cu", "Cu", "Cu", "Cu", "Cu", "Cu", "Cu", "Cu", "Cu", "Cu", "Cu", "Cu", "Cu", "Cu", "Cu", "Cu", "Cu", "Cu", "Br", "Br", "Br", "Br", "Br", "Br"], "positions": [[1.259, 1.78, 2.0], [1.259, 5.34, 2.0], [3.776, 1.78, 2.0], [3.776, 5.34, 2.0], [6.294, 1.78, 2.0], [6.294, 5.34, 2.0], [8.811, 1.78, 2.0], [8.811, 5.34, 2.0], [2.518, 3.56, 3.259], [2.518, 0.0, 3.259], [5.035, 3.56, 3.259], [5.035, 0.0, 3.259], [7.552, 3.56, 3.259], [7.552, 0.0, 3.259], [0.0, 3.56, 3.259], [0.0, 0.0, 3.259], [3.776, 5.34, 4.518], [3.776, 1.78, 4.518], [6.294, 5.34, 4.518], [6.294, 1.78, 4.518], [8.811, 5.34, 4.518], [8.811, 1.78, 4.518], [1.259, 5.34, 4.518], [1.259, 1.78, 4.518], [5.035, 0.001, 5.805], [5.035, 3.56, 5.805], [7.552, 0.0, 5.803], [7.552, 3.56, 5.803], [0.0, -0.001, 5.805], [0.0, 3.561, 5.805], [2.517, 0.0, 5.802], [2.517, 3.56, 5.802], [6.292, 1.78, 7.074], [6.294, 5.34, 7.077], [8.81, 1.78, 7.075], [8.813, 5.34, 7.073], [1.259, 1.78, 7.077], [1.257, 5.34, 7.074], [3.778, 1.78, 7.073], [3.775, 5.34, 7.074], [7.553, 3.562, 8.36], [7.553, -0.002, 8.359], [0.0, 3.548, 8.37], [0.0, 0.013, 8.37], [2.517, 3.558, 8.359], [2.517, 0.002, 8.359], [5.035, 3.573, 8.37], [5.035, -0.013, 8.37], [8.821, 5.34, 9.588], [8.811, 1.78, 9.626], [1.251, 5.341, 9.58], [1.258, 1.78, 9.634], [3.777, 5.34, 9.625], [3.786, 1.78, 9.587], [6.293, 5.34, 9.634], [6.286, 1.78, 9.58], [-0.001, -0.015, 10.916], [-0.001, 3.575, 10.916], [2.523, -0.004, 10.88], [2.523, 3.564, 10.88], [5.034, 0.014, 10.916], [5.034, 3.545, 10.916], [7.558, 0.004, 10.882], [7.558, 3.556, 10.882], [-1.758, 1.78, 12.425], [3.278, 5.34, 12.424], [4.94, 1.78, 12.582], [6.609, -1.781, 12.373], [1.573, 1.781, 12.373], [-0.093, 5.341, 12.581]], "held_atoms": [0, 1, 2, 3, 4, 5, 6, 7, 8, 9, 10, 11, 12, 13, 14, 15, 16, 17, 18, 19, 20, 21, 22, 23], "kicked_atoms": [66], "direction_of_the_kick": [0, 0, 1], "moves_of_over_0.2_Å_by_the_end_of_the_trial_at_3.423_eV": {"Cu 60": [0.01, 0.16, 0.21], "Cu 61": [0.01, -0.16, 0.22], "Br 64": [-0.29, 0.0, 0.13], "Br 66": [0.0, 0.0, 3.44], "Br 68": [0.27, 0.0, 0.13]}}, "notes_on_the_results": {"doubts": ["At 3.245 eV much binding remained where the trajectory stopped, 0.53 eV (16% of the kick). That usually means that the fragment still shares charge with the slab, which r²SCAN exaggerates. Any further loss to the slab is neglected."]}, "run_times": ["r²SCAN relaxation in VASP (70 atoms): 1,675 s on 32 vCPUs (AMD EPYC).", "single point in VASP (r²SCAN), 9 runs (69 to 70 atoms): 265 to 1,592 s each on 32 vCPUs (AMD EPYC, Intel Xeon).", "single points of a free atom or molecule in VASP, in several spin states (r²SCAN), 2 runs (1 atoms): 54 to 69 s each on 16 vCPUs (AMD EPYC).", "a leg of a r²SCAN trajectory in VASP, 7 runs (70 atoms): 1,516 to 5,893 s each on 32 vCPUs (AMD EPYC, Intel Xeon).", "single points in VASP (r²SCAN, r²SCAN+rVV10, PBEsol, RPBE), 2 runs (69 to 70 atoms): 498 to 821 s each on 32 vCPUs (AMD EPYC).", "single points of a free atom or molecule in VASP, in several spin states (r²SCAN, r²SCAN+rVV10, PBEsol, RPBE) (1 atoms): 83 s on 16 vCPUs (AMD EPYC).", "r²SCAN single point in VASP, with Bader's charges by critic2 (70 atoms): 351 s on 32 vCPUs (AMD EPYC)."]}